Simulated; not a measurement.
{"formula": "Ca2MgRuO6", "space_group": "P2_1/c", "property": "band gap", "method": {"name": "HSE06, without phonons or spin–orbit coupling", "program": "dft", "known_error": "In our one test on a magnet of a 4d or 5d metal HSE06's gap was about 2 eV wider than the measured one, and in 44 magnetic insulators of 3d metals it missed by 0.7 eV on average."}, "notes": ["The least direct gap is taken within one spin.", "HSE06's band edges were sought on its k-mesh, at points where the ground state's bands lie at or near their edges, and where its own levels pointed to a narrower gap. So a place that symmetry doesn't fix is usually taken from those bands, and is only rough.", "Coordinates of k are in the reciprocal axes of the conventional cell.", "The remaining notes are on the crystal's structure and ground state.", "Without a U, r²SCAN can turn an insulating oxide or halide with moments into a metal.", "r²SCAN can give a metal moments that are too large, or that the real one lacks, and can choose the wrong order."], "caution": "Some of these results are doubtful; see the notes after them.", "values": {"band_gap_eV": 0.78, "gap_type": "indirect", "valence_top_at": "near k = (0.5, 0.25, −1)", "conduction_bottom_at": "Γ", "least_direct_gap_eV": 0.98, "least_direct_gap_at": "zone-boundary point k = (0.5, 0, −1)"}, "structure": {"cell": {"a": 5.368, "b": 5.527, "c": 9.341, "beta": 125.1}, "sites": [["Ca", "4e", 0.2609, 0.0545, 0.7483], ["Mg", "2a", 0, 0, 0], ["Ru", "2d", 0.5, 0, 0.5], ["O", "4e", 0.1716, 0.0244, 0.2586], ["O", "4e", 0.2563, 0.6962, 0.0446], ["O", "4e", 0.3559, 0.2148, 0.0472]], "relaxed_in": "r²SCAN", "starting_structure": "a calculated one from the Alexandria database"}, "ground_state": {"method": "r²SCAN", "program": "dft", "energy_above_hull_meV_per_atom": 0, "band_gap_eV": 0.0, "magnetic_order": "ferromagnetic"}, "notes_on_the_results": {"notes": ["Both edges belong to the majority spin.", "HSE06 can hold up moments and open a false gap in a compound of a 4d or 5d metal that is really a metal, as many ruthenates and molybdates are.", "The structure was relaxed as a metal's, since r²SCAN leaves it no gap.", "The remaining notes are on the crystal's structure and ground state.", "The ground state leaves out spin–orbit coupling, which is strong on Ru, and can change or remove the moments, and with them the order and any gap."]}, "run_times": {"this_property": ["HSE06 single point with band energies, 2 runs (20 atoms, 64 k-points, spin-polarised): 2.0 min (bands at 9 k-points) and 2.2 min (bands at 5 k-points) on 16 vCPUs (AMD EPYC).", "PBEsol+U single point, 6 runs (20 atoms, 12 k-points, spin-polarised): 9 to 13 s each on 4 vCPUs (AMD EPYC), summing to 68 s.", "PBEsol+U search for the lowest filling of the orbitals (20 atoms, 12 k-points, spin-polarised, light settings): 2.2 min on 4 vCPUs (AMD EPYC).", "HSE06 single point with band energies (20 atoms, 64 k-points, bands at 9 k-points, spin-polarised): 20 min on 16 vCPUs (Intel Xeon).", "Together these used 6.8 vCPU-hours."]}}